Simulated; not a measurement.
{"formula": "YAuGe", "space_group": "P6_3mc", "property": "orbital make-up of the electronic states", "method": {"name": "r²SCAN, with Löwdin's projections of the states", "program": "our DFT code", "known_error": "In our tests on 61 crystals, our DFT code and VASP agreed within 0.05 eV on a centre and 1 point on a share nine times in ten, but another choice of orbitals often changes a share by 10 to 60% of itself, and typically moves a centre by 0.1 eV, or by 0.3 for an early metal's d and 0.7 for a metal's p."}, "notes": ["Our DFT code projects the states on free atoms' orbitals, made orthogonal by Löwdin's method, and our own script averages over energy, so counts and shares are approximate.", "A shell's centre is the mean energy of the middle 80% of its filled states, over all its element's atoms, and its marks are the means around their 10% and 90% points. Its count includes its share of the bonds, so a formally empty shell has one too.", "Energies are from the Fermi level, and states are counted down to −12 eV, or −17 for Y 4d, Ge 4s and Ge 4p. A shell may have gaps between its marks, so its centre is a mean and needn't be a level. Weight in a distant band can pull a mark far out, and the centre too.", "Densities of states are of both spins, and are converged to about 5%, except beside narrow peaks and in dips. Those at the Fermi level are averaged over about 0.1 eV, so beside a steep edge they take in its tail.", "The rest of the states lies in shells that aren't named, such as most elements' outer s, or in no orbital, as between the atoms. Most metals' empty p shells aren't projected on, so their neighbours' counts and shares take in part of that weight.", "The d shell of Y is wide enough to take in part of the neighbours' states, so its weight in the filled states and at the Fermi level can be too high.", "These states are calculated without spin–orbit coupling, which would split Au 5d."], "caution": "Some of these results are doubtful; see the notes after them.", "structure": {"cell": {"a": 4.422, "c": 7.414}, "sites": [["Y", "2a", 0, 0, 0], ["Au", "2b", "1/3", "2/3", 0.2163], ["Ge", "2b", "1/3", "2/3", 0.7914]], "relaxed_in": "r²SCAN", "starting_structure": "a measured one from the Crystallography Open Database"}, "values": {"filled_shells": {"Y 4d": {"electrons_per_atom": 2.1, "centre_eV": -3.61, "lower_mark_eV": -8.4, "upper_mark_eV": -1.3}, "Au 5d": {"electrons_per_atom": 9.5, "centre_eV": -6.0, "lower_mark_eV": -6.8, "upper_mark_eV": -4.6}, "Ge 4s": {"electrons_per_atom": 1.4, "centre_eV": -9.65, "lower_mark_eV": -10.9, "upper_mark_eV": -4.2}, "Ge 4p": {"electrons_per_atom": 3.3, "centre_eV": -3.66, "lower_mark_eV": -6.9, "upper_mark_eV": -1.6}}, "states_at_the_fermi_level_per_eV_per_atom": 0.13, "mean_states_per_eV_per_atom_in_ranges_from_the_fermi_level": {"−1.5 to 0 eV": 0.15, "−0.3 to 0 eV": 0.039, "0 to 0.3 eV": 0.88, "0 to 1.5 eV": 0.61}, "shares_at_the_fermi_level_percent": {"Y 4d": 65, "Ge 4p": 13, "Au 5d": 7, "Ge 4s": 2, "the rest": 13}, "states_at_the_fermi_level_per_eV_per_atom_of_its_element": {"Y 4d": 0.26, "Au 5d": 0.028, "Ge 4s": 0.006, "Ge 4p": 0.05}}, "ground_state": {"method": "r²SCAN", "program": "our DFT code", "energy_above_hull_meV_per_atom": 0, "magnetic_order": "none"}, "notes_on_the_results": {"notes": ["Averaged over about 0.1 eV, the curve that gives the ranges' means has 0.310 at its own Fermi level, so the figures at the Fermi level depend much on how the states are smeared and sampled.", "Within 1.5 eV of the Fermi level the density of states, per eV and atom and averaged over about 0.1 eV, is highest (1.11) at +0.30 eV. It stays above half of that from +0.08 to +0.62 eV. Within 1.5 eV of the Fermi level it is lowest (0.031) at −0.20 eV.", "The remaining notes are on the crystal's structure and ground state.", "Learned potentials relaxed some other structures of this formula and put them higher, and DFT didn't calculate them, so one may still be lower.", "Spin–orbit coupling takes the ground state's density of states at the Fermi level from 0.13 to 0.10 per eV per atom."]}, "run_times": {"this_property": ["Our DFT code, r²SCAN single point with density of states (6 atoms, 405 k-points, 2,601-point k-mesh for the density of states): 65 s on 4 vCPUs (AMD EPYC)."]}}